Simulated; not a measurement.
{"material": "amorphous SiO₂/largely crystalline HfO₂ with an oxide layer of Ag, at 10.9×10¹⁴ cations/cm²", "family": "thinner and thicker dipole layers between amorphous silica and largely crystalline hafnia", "design": {"dopant": "Ag", "codopant": null, "share": 50, "cations": 12}, "added_cations_1e14_per_cm2": {"Ag": 10.88}, "method": "Learned potentials made this structure. NEP89 quenched the two films, and PET-MAD relaxed them, and then, with every mass set to 25 u, melted the middle of the stack at 5000 K, held it at 3200 K for 4.5 ps, cooled it to 1400 K in 9 ps and then to 100 K, and relaxed it. r²SCAN at 500 eV (PAW, Γ point, dipole correction) then relaxed it for up to 12 steps, towards 0.12 eV/Å. Atoms tagged 0 stayed where the potentials put them, and those tagged 2 moved as one body. The undoped stacks' and crystalline oxides' values were calculated beforehand in the DFT code, with the same PAW files. A threshold shift is the vacuum step of a blank, which is the same stack with a layer of HfO₂, less this stack's. The blank's layer has as many cations as this one. What HSE06 adds to the blank is taken from a blank with eight. No cell was tested for whether bonds still join the silica to the hafnia.", "check_against_measurements": "At this dose the method failed its check. With La, Al and Y, mean shifts from the blank were 0.37 V off, where predicting no shift gives 0.29, though the three came out in the measured order. From the stack with no layer, which wasn't the check's zero, they were 0.20 V off. The measured values were interpolated or scaled from other doses, and the other elements and quantities are unchecked at this one. No measured shift was compared for Ag.", "limits": "There is no silicon channel, gate metal or fixed charge, and the layer was put at the interface by hand. The potentials have no explicit long-range electrostatics. PET-MAD's energies favour large dipoles more than r²SCAN's do, so it probably exaggerates differences between layers. The slab's free faces can set its gap. The melt's height is fixed by an assumed volume for each oxide, which the added thickness mostly repeats.", "note": "This is one small glass. Its step scatters from glass to glass by 0.6 to 1.2 V, depending on the layer, so only the mean of many is a prediction. A state's shares are as the DFT code divides it among the atoms, and another division would give other shares.", "zero_of_the_shifts": "The blank only adds HfO₂ to HfO₂, which should shift nothing, yet its vacuum step lies 0.41 ± 0.05 V from that of the stack with no layer, for an unknown cause. So the zero of these shifts is unsure by about that much, and those from the blank were mostly more negative than the measured ones.", "threshold_shift_of_all_cells_V": {"mean": -1.134, "standard_error": 0.082, "cells": 111, "mean_from_the_stack_with_no_layer": -0.73}, "r2SCAN": {"vacuum_step_hafnia_less_silica_eV": -0.806, "slab_gap_eV": 0.488, "highest_filled_state_shares": {"O": 0.46, "Si": 0.0, "Hf": 0.03, "Ag": 0.51}, "lowest_empty_state_shares": {"O": 0.4, "Si": 0.01, "Hf": 0.02, "Ag": 0.58}, "threshold_shift_V": -0.744, "largest_force_left_eV_per_angstrom": 1.023, "dopants": {"Ag": {"effective_coordination_number": 2.71, "oxygen_bond_angstrom": 2.302, "share_of_its_oxygens_on_Si": 0.3, "share_of_its_oxygens_on_Hf": 0.7}}, "Si_O_Si_bridges": 46, "oxygens_on_one_Si": 4, "O_O_bonds": 0}, "structure_from_the_learned_potentials": {"cell_angstrom": [10.5, 10.5, 30.0], "elements": "O Si O Si O O O Si O O Si Si O O Si Si O Si O Si O O O O O O Si O O Si Si O Si O O O O O O O O O Si O Si Si Si Si O O O O O O O O Si Si O O O O Si Si O O Si O O O O Si O O Hf O Hf O O O O O O O Hf Hf O Hf O O O O O O O O O O O Hf O Hf O O O Hf Hf O Hf O Hf O O O O Hf O O O O O Hf Hf Hf O Hf O Hf O O O O O Hf Hf O Hf Hf Hf O Hf O Hf O O Ag Ag O Ag O Ag Ag Ag O Ag Ag Ag O O Ag Ag Ag", "tags": "100110101110011100010110001110011100100000011001011110001000101100111110121121111111111222122111222222212111222122212121222111112221211222211122111111111111111111", "positions_angstrom": [[6.546, 1.139, 12.539], [8.084, 5.656, 6.816], [2.458, 1.23, 8.012], [0.437, 1.603, 12.204], [4.096, 6.043, 10.112], [4.621, 7.228, 5.721], [2.54, 3.039, 10.059], [8.967, 0.831, 7.4], [3.252, 9.722, 11.98], [5.344, 8.314, 10.629], [2.954, 3.226, 11.613], [7.81, 8.662, 7.017], [7.625, 8.585, 8.65], [8.342, 7.165, 10.811], [3.148, 6.236, 11.41], [6.454, 9.089, 9.714], [8.011, 5.58, 8.444], [2.859, 3.557, 5.983], [8.404, 7.239, 6.489], [8.997, 6.09, 14.099], [5.014, 1.647, 7.458], [9.629, 7.222, 13.058], [9.617, 2.525, 11.942], [6.356, 9.006, 6.385], [0.539, 3.223, 8.18], [4.599, 8.04, 8.184], [6.021, 2.37, 11.575], [9.126, 4.69, 10.607], [3.965, 7.176, 12.492], [5.016, 5.669, 6.135], [3.93, 6.607, 8.61], [7.29, 9.903, 10.833], [1.239, 7.387, 9.439], [2.872, 4.795, 12.057], [9.648, 1.973, 6.451], [4.716, 5.544, 7.712], [0.752, 0.817, 10.805], [10.43, 6.488, 9.168], [6.643, 5.344, 6.051], [5.637, 10.237, 8.974], [2.336, 6.854, 8.368], [2.965, 3.714, 7.594], [6.07, 1.26, 8.605], [7.094, 3.544, 11.866], [4.452, 8.724, 11.978], [10.417, 3.417, 6.661], [4.815, 8.59, 6.655], [8.989, 8.214, 11.955], [9.85, 0.458, 8.694], [9.857, 9.229, 11.071], [8.173, 9.246, 13.007], [1.819, 2.475, 12.488], [1.812, 7.019, 10.933], [3.967, 4.629, 5.388], [7.546, 1.38, 7.958], [0.984, 8.976, 9.26], [6.904, 10.065, 12.403], [3.644, 0.997, 6.87], [3.87, 9.921, 6.44], [9.304, 4.615, 6.431], [4.476, 2.744, 11.96], [1.226, 3.705, 5.679], [8.948, 6.034, 9.736], [8.703, 3.858, 11.925], [8.76, 9.914, 6.612], [3.258, 1.998, 5.623], [0.073, 10.142, 9.925], [5.644, 9.223, 12.999], [6.016, 2.105, 9.978], [8.975, 4.69, 13.262], [0.237, 0.713, 13.518], [2.073, 2.758, 8.546], [10.001, 5.971, 15.322], [3.295, 9.117, 22.79], [8.514, 3.768, 19.316], [9.639, 7.152, 18.499], [1.542, 8.002, 23.076], [4.909, 4.308, 17.234], [10.39, 9.883, 18.994], [8.485, 2.47, 20.965], [6.877, 10.257, 18.876], [8.563, 5.258, 20.744], [8.57, 10.453, 20.598], [8.653, 9.97, 16.899], [3.295, 1.163, 20.552], [3.422, 6.508, 20.467], [4.902, 10.47, 20.382], [10.293, 0.089, 24.179], [8.542, 4.187, 24.605], [5.04, 4.186, 24.612], [7.533, 6.426, 14.691], [8.544, 1.381, 24.554], [1.545, 9.441, 24.603], [5.108, 7.782, 20.95], [5.037, 2.513, 20.938], [1.75, 10.47, 20.585], [10.292, 9.117, 22.79], [8.541, 9.439, 24.605], [5.042, 6.63, 24.555], [3.294, 5.337, 24.181], [10.29, 1.34, 22.594], [3.295, 0.086, 24.182], [1.54, 6.631, 24.548], [1.579, 2.549, 20.934], [1.538, 1.382, 24.551], [10.397, 0.863, 20.455], [10.139, 6.549, 20.415], [4.666, 9.651, 17.23], [6.793, 0.087, 24.181], [3.295, 3.867, 22.79], [8.541, 2.751, 23.079], [10.276, 2.255, 18.999], [6.789, 3.868, 22.791], [3.294, 1.34, 22.599], [5.043, 9.438, 24.608], [1.569, 3.406, 18.997], [6.787, 6.591, 22.599], [1.569, 6.785, 16.927], [6.79, 9.118, 22.789], [1.516, 7.289, 20.88], [10.292, 6.589, 22.595], [8.541, 8.002, 23.079], [6.791, 5.336, 24.183], [10.461, 5.59, 17.187], [3.007, 4.791, 19.452], [8.573, 9.086, 18.93], [6.838, 4.971, 18.974], [5.208, 8.968, 19.026], [1.545, 4.189, 24.605], [3.294, 6.59, 22.597], [5.046, 1.381, 24.557], [0.179, 4.901, 19.324], [8.544, 6.628, 24.549], [5.103, 3.828, 19.234], [6.831, 6.414, 20.433], [10.294, 3.865, 22.79], [5.042, 8.0, 23.08], [1.544, 2.751, 23.077], [10.294, 5.337, 24.178], [8.559, 7.83, 20.866], [6.83, 1.1, 20.431], [5.106, 5.282, 20.676], [5.042, 2.75, 23.082], [6.791, 1.342, 22.597], [8.937, 4.097, 17.354], [5.651, 6.526, 13.79], [3.468, 5.891, 16.955], [3.581, 7.693, 18.873], [8.867, 1.761, 17.045], [6.801, 2.501, 18.98], [3.435, 3.042, 16.246], [1.034, 1.892, 15.707], [2.514, 0.018, 13.918], [1.226, 3.86, 17.026], [6.582, 10.004, 16.39], [1.722, 8.835, 18.708], [3.058, 0.314, 16.607], [6.792, 7.714, 18.856], [3.307, 2.223, 18.809], [1.513, 8.679, 15.944], [6.604, 5.284, 16.31], [9.697, 10.319, 15.14]]}, "structure_after_r2SCAN": {"cell_angstrom": [10.5, 10.5, 30.0], "elements": "O Si O Si O O O Si O O Si Si O O Si Si O Si O Si O O O O O O Si O O Si Si O Si O O O O O O O O O Si O Si Si Si Si O O O O O O O O Si Si O O O O Si Si O O Si O O O O Si O O Hf O Hf O O O O O O O Hf Hf O Hf O O O O O O O O O O O Hf O Hf O O O Hf Hf O Hf O Hf O O O O Hf O O O O O Hf Hf Hf O Hf O Hf O O O O O Hf Hf O Hf Hf Hf O Hf O Hf O O Ag Ag O Ag O Ag Ag Ag O Ag Ag Ag O O Ag Ag Ag", "tags": "100110101110011100010110001110011100100000011001011110001000101100111110121121111111111222122111222222212111222122212121222111112221211222211122111111111111111111", "positions_angstrom": [[6.526, 1.089, 12.601], [8.084, 5.656, 6.816], [2.458, 1.23, 8.012], [0.558, 1.585, 12.137], [4.095, 6.063, 10.114], [4.621, 7.228, 5.721], [2.595, 3.053, 10.042], [8.967, 0.831, 7.4], [3.512, 9.801, 11.718], [5.51, 8.206, 10.608], [3.026, 3.249, 11.59], [7.81, 8.662, 7.017], [7.625, 8.585, 8.65], [8.421, 7.097, 10.834], [3.145, 6.258, 11.413], [6.491, 9.112, 9.705], [8.011, 5.58, 8.444], [2.859, 3.557, 5.983], [8.404, 7.239, 6.489], [9.414, 6.083, 13.954], [5.014, 1.647, 7.458], [9.94, 7.3, 12.946], [9.71, 2.463, 11.912], [6.356, 9.006, 6.385], [0.539, 3.223, 8.18], [4.599, 8.04, 8.184], [6.086, 2.337, 11.588], [9.145, 4.575, 10.476], [3.92, 7.238, 12.462], [5.016, 5.669, 6.135], [3.93, 6.607, 8.61], [7.288, 9.968, 10.823], [1.239, 7.387, 9.432], [2.913, 4.802, 12.047], [9.648, 1.973, 6.451], [4.716, 5.544, 7.712], [0.862, 0.809, 10.737], [10.43, 6.488, 9.168], [6.643, 5.344, 6.051], [5.637, 10.237, 8.974], [2.336, 6.854, 8.368], [2.965, 3.714, 7.594], [6.07, 1.26, 8.605], [7.206, 3.456, 11.885], [4.568, 8.656, 11.893], [10.417, 3.417, 6.661], [4.815, 8.59, 6.655], [9.082, 8.179, 11.905], [9.85, 0.458, 8.694], [9.832, 9.288, 11.036], [8.222, 9.177, 12.963], [1.918, 2.46, 12.46], [1.796, 7.015, 10.925], [3.967, 4.629, 5.388], [7.546, 1.38, 7.958], [0.984, 8.976, 9.26], [6.944, 10.024, 12.397], [3.644, 0.997, 6.87], [3.87, 9.921, 6.44], [9.304, 4.615, 6.431], [4.545, 2.747, 11.985], [1.226, 3.705, 5.679], [8.973, 5.982, 9.722], [8.805, 3.8, 11.85], [8.76, 9.914, 6.612], [3.258, 1.998, 5.623], [0.101, 10.159, 9.9], [5.709, 9.137, 12.988], [6.041, 2.093, 9.99], [9.145, 4.736, 13.072], [0.399, 0.663, 13.428], [2.073, 2.758, 8.546], [10.691, 5.691, 14.854], [4.682, 8.269, 21.892], [9.913, 2.933, 18.36], [11.116, 6.366, 17.71], [2.93, 7.154, 22.178], [6.024, 3.269, 16.335], [11.742, 9.138, 18.052], [9.888, 1.621, 20.024], [8.278, 9.447, 17.936], [9.925, 4.388, 19.806], [9.934, 9.603, 19.732], [10.066, 8.372, 16.027], [4.653, 0.308, 19.664], [4.809, 5.707, 19.569], [6.282, 9.633, 19.482], [11.681, -0.758, 23.281], [9.929, 3.339, 23.707], [6.428, 3.338, 23.714], [8.019, 6.534, 14.63], [9.932, 0.533, 23.656], [2.933, 8.593, 23.704], [6.48, 6.954, 20.039], [6.412, 1.675, 20.012], [3.088, 9.646, 19.717], [11.68, 8.269, 21.891], [9.929, 8.591, 23.706], [6.43, 5.782, 23.657], [4.682, 4.489, 23.283], [11.677, 0.492, 21.696], [4.682, -0.762, 23.283], [2.927, 5.783, 23.65], [2.944, 1.718, 20.025], [2.926, 0.534, 23.653], [11.728, 0.073, 19.555], [11.539, 5.66, 19.589], [5.86, 9.006, 16.429], [8.181, -0.76, 23.283], [4.683, 3.019, 21.892], [9.929, 1.903, 22.181], [11.633, 1.445, 18.037], [8.176, 3.02, 21.893], [4.682, 0.492, 21.701], [6.431, 8.59, 23.71], [2.953, 2.606, 18.127], [8.175, 5.743, 21.701], [2.841, 5.964, 15.673], [8.178, 8.271, 21.891], [2.904, 6.471, 19.984], [11.68, 5.741, 21.696], [9.929, 7.154, 22.18], [8.179, 4.488, 23.285], [11.692, 4.92, 16.303], [4.374, 3.986, 18.568], [9.948, 8.175, 18.105], [8.186, 4.095, 18.044], [6.571, 8.153, 18.125], [2.933, 3.341, 23.706], [4.682, 5.742, 21.699], [6.434, 0.533, 23.659], [1.565, 4.082, 18.437], [9.932, 5.78, 23.65], [6.442, 2.987, 18.326], [8.195, 5.538, 19.54], [11.681, 3.017, 21.891], [6.43, 7.152, 22.182], [2.932, 1.903, 22.179], [11.681, 4.489, 23.28], [9.95, 6.954, 19.991], [8.207, 0.249, 19.563], [6.466, 4.448, 19.763], [6.429, 1.902, 22.183], [8.179, 0.494, 21.699], [10.419, 3.299, 16.438], [5.353, 7.207, 14.936], [4.486, 4.762, 15.985], [4.913, 6.897, 17.964], [9.214, 0.636, 16.278], [8.153, 1.636, 18.065], [4.52, 2.088, 14.958], [1.5, 1.408, 15.6], [2.943, 0.032, 13.698], [2.699, 3.225, 16.148], [7.851, 8.804, 15.431], [3.051, 8.068, 17.911], [3.983, -0.304, 16.244], [8.15, 6.875, 18.003], [4.625, 1.347, 17.902], [2.56, 8.043, 15.188], [7.208, 4.909, 15.674], [10.711, 9.596, 14.657]]}, "run_times": ["melt and quench of 2 cells with the learned potential PET-MAD, 64 runs (162 atoms): 2,714 to 6,648 s each on 4 vCPUs (AMD EPYC, Intel Xeon).", "r²SCAN relaxation, 126 runs (162 atoms): 126 to 1,139 s each on 16 vCPUs (AMD EPYC, Intel Xeon).", "HSE06 single point, 3 runs (162 atoms): 479 to 527 s each on 16 vCPUs (AMD EPYC)."]}